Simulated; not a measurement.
{"material": "amorphous Al₅₀Ta₃₃Si₁₀Sr₇ oxide", "family": "silicate, aluminate and oxynitride glasses", "design": {"Al": 50, "Mg": 0, "Sr": 7, "La": 0, "Y": 0, "Sc": 0, "Ta": 33, "Ti": 0, "nitrogen": 0}, "nominal_atomic_percent": {"Al": 17.57, "Ta": 11.6, "Si": 3.52, "Sr": 2.46, "O": 64.85}, "method": "A learned potential (a NEP fitted to r²SCAN) cooled 16 melts of about 399 atoms from 3267 K at 7 K/ps in LAMMPS. Anions were kept from pairing in the melts, and any percentage of N in the name is of the anions. The densities and neighbours are the potential's, at 300 K, over the 16 that stayed amorphous. The mean coordination counts the anions around a cation, which lie within 2.4 Å of Al, 2.1 Å of Si, 3.3 Å of Sr and 2.6 Å of Ta. The neighbours are counted in the same way. The rest are means over small cells, which the potential quenched faster. r²SCAN in the DFT code relaxed the atoms without spin, in a cell whose volume the potential had set, and HSE06 was run on the result. A gap lies between a cell's highest filled and lowest empty levels at Γ, so tail and defect states count. The formation energy is from the elements' crystals and O₂ and N₂ molecules, with no correction. The quench is many orders of magnitude faster than any real melt's, and the glass has no hydrogen or pores, so a deposited film may be denser or lighter. This composition may crystallise or unmix when it is really melted.", "check_against_measurements": {"summary": "This method's density was compared with 56 measurements on bulk silicate, aluminate and oxynitride glasses, of which 23 were new after the potential's last refit. It was 4% low on average and 11% low at worst, in the only glass with Ta, and a change between two glasses was off by 3.7% (root mean square). Only one glass had Ti, and every one with nitrogen also had Mg, Sr, Sc, Y or La. The number density is the same quantity over the known mean mass, so it has the same errors. No deposited film was compared, and nor was any gap, formation energy or coordination number.", "properties": {"density": {"bar": "met", "least_change_taken_as_resolved": "8%"}, "number density": {"bar": "met", "least_change_taken_as_resolved": "8%"}}}, "density_g_per_cm3": {"mean": 4.763, "standard_error": 0.028}, "atoms_per_nm3": {"mean": 73.094, "standard_error": 0.437}, "mean_coordination": {"mean": 4.916, "standard_error": 0.018}, "formation_energy_ev_per_atom": {"mean": -3.058, "standard_error": 0.004}, "r2scan_gap_ev": {"mean": 3.784, "standard_error": 0.11}, "hse06_gap_ev": {"mean": 4.929, "standard_error": 0.115}, "each_glass_density_g_per_cm3": [4.625, 4.727, 4.747, 4.635, 4.675, 4.909, 4.842, 4.623, 4.583, 4.834, 4.851, 4.746, 4.789, 4.92, 4.935, 4.774], "neighbours": {"Al": {"O": {"number": 4.34, "distance_angstrom": 1.809}}, "Si": {"O": {"number": 4.013, "distance_angstrom": 1.633}}, "Sr": {"O": {"number": 7.586, "distance_angstrom": 2.711}}, "Ta": {"O": {"number": 5.496, "distance_angstrom": 1.988}}}, "small_cells": {"asked": 6, "relaxed": 6, "with_hse06": 6, "whose_relaxation_ended_early": 0, "with_crystalline_order": 0}, "run_times": ["a learned potential's quench at 7 K/ps in LAMMPS, 4 melts to a run, 4 runs (398 atoms): 4,115 to 4,200 s each on 4 vCPUs (AMD EPYC).", "a learned potential's quench of 6 small cells in LAMMPS (77 atoms): 249 s on 4 vCPUs (AMD EPYC).", "r²SCAN relaxation, 6 runs (77 to 82 atoms): 47 to 96 s each on 16 vCPUs (AMD EPYC, Intel Xeon).", "r²SCAN single point, 6 runs (77 to 82 atoms): 8 to 11 s each on 16 vCPUs (AMD EPYC, Intel Xeon).", "HSE06 single point, 6 runs (77 to 82 atoms): 17 to 42 s each on 16 vCPUs (AMD EPYC, Intel Xeon)."]}